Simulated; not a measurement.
{"formula": "KCoRuP2", "space_group": "I-4m2", "property": "relaxed structure and formation energy", "method": {"name": "r²SCAN", "program": "dft", "known_error": "On compounds other than oxides and halides in our tests, it missed measured formation enthalpies by 0.06 eV per atom and volumes by 1.6% on average. Its competing phases and elements may have used any of our builds. Put on one zero, their energies agreed within 0.13 meV per atom in nine of ten, but about one magnetic run in fifty ended in another state."}, "notes": ["A learned potential took the relaxation's first steps, and DFT finished it. No distortion of lower symmetry was looked for, except any that an order of spins or orbitals brings, so the crystal may be unstable against one.", "The hull is built from a list of measured and predicted phases of these elements, in the same method. Most of those were relaxed by a learned potential and then loosely by DFT, which in a few left the potential's cell as it was.", "In our tests the cohesive energies of 22 transition metals missed by 0.4 eV per atom on average, and a compound carries its elements' errors in proportion.", "The states at the Fermi level are averaged over about 0.1 eV.", "Our list of phases has no other structure of this formula, so none was compared.", "r²SCAN puts the magnetic metals Cr, Fe and Co too low in energy beside many of their compounds, so one that has been made can seem unstable, most of all where that element is among its competing phases. In our tests, the formation energies of CoSb, Co₂P, Zr₂Co, HfCo₂, FeGe, FeSi and Cr₃Si lay about 0.1 to 0.2 eV per atom above measured ones, but those of Pt's alloys with Cr or Fe (CrPt₃, FePt, FePt₃ and Fe₃Pt) lay about as far below."], "values": {"formation_energy_eV_per_atom": -0.674, "energy_above_hull_meV_per_atom": 0, "cohesive_energy_eV_per_atom": 4.4, "band_gap_eV": 0.0, "states_at_fermi_level_per_eV_per_atom": 0.32, "unenhanced_sommerfeld_coefficient_mJ_per_K2_per_mol_of_atoms": 0.76, "density_g_per_cm3": 4.56, "volume_Å3_per_atom": 19.02, "magnetic_order": "none", "dimensions_of_bonding": 3, "is_polar": false, "nearest_neighbours_Å": {"Co–P": 2.25, "Ru–P": 2.25, "K–P": 3.4}, "neighbours": {"K": "8 P at 3.40 Å [KP₈ cube]", "Co": "4 P at 2.25 Å and 4 Ru at 2.70 Å [CoP₄ tetrahedron, angles 106 to 116°]", "Ru": "4 P at 2.25 Å and 4 Co at 2.70 Å [RuP₄ tetrahedron, angles 106 to 116°]", "P": "2 Co at 2.25 Å, 2 Ru at 2.25 Å and 4 K at 3.40 Å"}, "shortest_distances_of_other_pairs_Å": {"K–Co": 3.79, "K–Ru": 3.79, "K–K": 3.81, "Co–Co": 3.81, "Ru–Ru": 3.81}, "lowest_mixture_of_other_formulas": [{"formula": "KCo2P2", "space_group": "I4/mmm", "share_of_atoms": 0.5, "formation_energy_eV_per_atom": -0.584, "structure_is_from": "the Materials Project"}, {"formula": "KRu2P2", "space_group": "I4/mmm", "share_of_atoms": 0.5, "formation_energy_eV_per_atom": -0.738, "structure_is_from": "the Materials Project"}], "energy_above_that_mixture_meV_per_atom": -13}, "structure": {"cell": {"a": 3.812, "c": 13.086}, "sites": [["K", "2a", 0, 0, 0], ["Co", "2c", 0, 0.5, 0.25], ["Ru", "2d", 0, 0.5, 0.75], ["P", "4e", 0, 0, 0.3415]], "relaxed_in": "r²SCAN", "before_relaxation": {"source": "a calculated one from the Alexandria database", "space_group": "I-4m2", "cell": {"a": 3.845, "c": 13.138}, "sites": [["K", "2a", 0, 0, 0], ["Co", "2c", 0, 0.5, 0.25], ["Ru", "2d", 0, 0.5, 0.75], ["P", "4e", 0, 0, 0.342]]}}, "notes_on_the_results": {"notes": ["Through its 4 P, Co shares edges with 4 Ru, and corners with 4 Co (Co–P–Co 116°). Through its 4 P, Ru shares edges with 4 Co, and corners with 4 Ru (Ru–P–Ru 116°). That count leaves out K.", "The formation energy is relative to bcc K, ferromagnetic fcc Co (lower in r²SCAN than its usual form), hcp Ru and black P (measured enthalpies usually start from red P or else from white P, which lies higher).", "The relaxed crystal is itself among the listed phases, one from OQMD.", "No lower state came from starting with parallel or opposed spins."]}, "run_times": {"relaxation_and_ground_state": ["The learned potential PET-OMat, first guess at the structure, which DFT may not use (5 atoms): 10 s on 4 vCPUs (AMD EPYC).", "r²SCAN single point, 10 runs: from 3 s (5 atoms, 400 k-points, light settings) to 19 s (10 atoms, 200 k-points, spin-polarised, light settings) on 4 vCPUs (AMD EPYC), summing to 65 s.", "r²SCAN single point (10 atoms, 288 k-points, spin-polarised, light settings): 20 s on 16 vCPUs (Intel Xeon).", "r²SCAN relaxation (5 atoms, 400 k-points, 4 steps): 6 s on 4 vCPUs (AMD EPYC).", "r²SCAN single point with band energies (5 atoms, 512 k-points, bands at 210 k-points): 9 s on 4 vCPUs (AMD EPYC).", "Together these used 11 vCPU-minutes."]}}